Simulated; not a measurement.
{"formula": "Ba4PdTaO8", "space_group": "Cmmm", "property": "refractive index and optical absorption", "method": {"name": "r²SCAN by independent particles, moved to HSE06's gap, without excitons, local fields, phonons or spin–orbit coupling", "program": "dft", "known_error": "We have no test on magnets, and in our tests on 54 other crystals with direct gaps over 1.2 eV, it missed the refractive index measured below the gap by 3% on average."}, "notes": ["Spin–orbit coupling, which is left out, may change the gap and this spectrum.", "The onsets share the error of HSE06's gap. In our one test on a magnet of a 4d or 5d metal HSE06's gap was about 2 eV wider than the measured one, and in 44 magnetic insulators of 3d metals it missed by 0.7 eV on average.", "The remaining notes are on the crystal's structure and ground state.", "r²SCAN can choose the wrong magnetic order, or give one to a crystal that really has none."], "caution": "Some of these results are doubtful; see the notes after them.", "values": {"refractive_index_at_long_wavelengths": 2.23, "electronic_permittivity": 4.97, "refractive_index_at_589_nm": 2.46, "refractive_index_at_589_nm_by_polarisation": {"along a": 2.56, "along b": 2.26, "along c": 2.55}, "birefringence_at_long_wavelengths": 0.08, "birefringence_at_589_nm": 0.299, "abbe_number": null, "onset_of_direct_absorption_at_1_per_μm_eV": 2.56, "onset_above_band_gap_eV": 0.2, "onset_of_direct_absorption_at_10_per_μm_eV": 2.56, "direct_absorption_at_589_nm_per_μm": 0, "efficiency_of_an_ideal_solar_cell_0.5_μm_thick_by_direct_absorption_percent": 10.3}, "structure": {"cell": {"a": 5.856, "b": 13.178, "c": 5.847}, "sites": [["Ba", "4i", 0, 0.3546, 0], ["Ba", "4j", 0, 0.1434, 0.5], ["Pd", "2a", 0, 0, 0], ["Ta", "2c", 0.5, 0, 0.5], ["O", "4i", 0, 0.1561, 0], ["O", "4j", 0, 0.3468, 0.5], ["O", "8o", 0.2615, 0, 0.2614]], "relaxed_in": "r²SCAN", "starting_structure": "a calculated one, made by putting other elements into a structure from the Materials Project or the Crystallography Open Database and relaxing it with the learned potential PET-OMat"}, "ground_state": {"method": "r²SCAN", "program": "dft", "energy_above_hull_meV_per_atom": 11, "magnetic_order": "antiferromagnetic"}, "notes_on_the_results": {"notes": ["Every transition is moved up by 1.41 eV, which makes the least direct gap 2.56 eV, as in HSE06. The band gap in HSE06 is 2.36 eV, and without phonons nothing is absorbed between the two.", "The transition across r²SCAN's least direct gap is weak: its Kane energy 2|p|²/m is 0.05 eV, as a mean over polarisations (0.16 along a, 0.00 along b and 0.00 along c). No transition at that point up to 3.0 eV higher has a mean Kane energy of 1 eV. But absorption is strong just above that gap, so the transition across the least direct gap doesn't describe the edge.", "Some polarisation reaches 1 per μm at 2.56 eV, and at 3.61 eV all of them do, a spread of 1.06 eV. By axis, it is first reached at 2.56 eV along a, 3.61 eV along b and 2.56 eV along c. In between, the strongest absorption falls back to 1.1 per μm, at 3.54 eV.", "Up to 10 eV, the mean ε₂, smoothed, has peaks of 4.5 at 3.0 eV, 2.8 at 4.5 eV, 3.0 at 5.7 eV and 4.9 at 7.8 eV.", "The mean index rises by 0.9608 from 656 to 486 nm, for an Abbe number of 1.5, which doesn't count, since the crystal absorbs at or near those wavelengths.", "Sunlight (AM1.5G) offers 8.1 mA/cm² above the band gap of 2.36 eV, of which a film 500 nm thick on a mirror, with no reflection at its front, absorbs 5.4 by direct transitions. With only the radiative loss of a perfect absorber with that gap, a film's efficiency would be 10.3%. That is as uncertain as the absorption near the edge.", "The shift exceeds the gap that it corrects, so the strength of the absorption near the edge is uncertain. Where that absorption is strong, the index is uncertain too, even at long wavelengths. In a magnet one shift for all transitions is crude, and those within an ion's own shell, which colour many such crystals, are missing.", "The remaining notes are on the crystal's structure and ground state.", "Without a U, the gap in r²SCAN of a compound with moments on an open d shell can be several times too narrow."]}, "run_times": {"this_property": ["HSE06 single point with band energies (28 atoms, 18 k-points, bands at 13 k-points, spin-polarised): 2.2 min on 16 vCPUs (AMD EPYC).", "r²SCAN single point with independent-particle optics, 2 runs (28 atoms, 96 k-points, spin-polarised): 83 s (1 k-point for the optics, 97 empty bands) and 56 min (153 empty bands) on 16 vCPUs (AMD EPYC).", "Together these used 16 vCPU-hours."]}}